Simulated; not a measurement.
{"formula": "Ca4NTe2", "space_group": "I4/mmm", "property": "optical response and colour of a metal", "method": {"name": "r²SCAN+rVV10", "program": "dft", "known_error": "In our tests on 21 metals, its reflectance near 633 nm missed the measured one by 4 percentage points in the median, but by 19 to 28 in copper, TiN and AuAl₂, and in an earlier test by 38 in VN."}, "notes": ["The spectrum is that of independent particles, without local fields or spin–orbit coupling. The free electrons' damping isn't calculated, but taken as 0.1 eV. The transitions between bands are smeared by 0.1 eV, and their lifetimes, which would smooth peaks and dips, are left out.", "A reflectance is a flat surface's at normal incidence, and the colour is that of its mirror reflection in daylight. They and ε are means over polarisations. The film is free-standing and has that mean ε, and the sunlight is AM1.5G. The sphere is far smaller than the wavelength, and a value for a range is a mean over photon energy. The dip is the lowest clear local minimum from 390 to 750 nm, and its place is only rough.", "The lowest plasmon is taken as the first energy at which ε₁ rises through zero with an ε₂ under 2, or under 5 if that zero is sharp. The strongest peak of energy loss can lie far higher."], "values": {"unscreened_plasma_energy_of_free_electrons_eV": 2.64, "least_unscreened_plasma_energy_over_polarisations_eV": 1.39, "polarisation_of_plasmon_and_onset": "across c", "lowest_plasmon_eV": 1.61, "interband_onset_eV": null, "width_of_clear_window_above_plasmon_eV": 0.0, "reflectance_percent": {"450 nm": 20, "550 nm": 12, "633 nm": 8, "650 nm": 8}, "permittivity_at_633_nm": {"ε1": 2.9, "ε2": 0.73}, "dip_in_reflectance": {"wavelength_nm": 640, "reflectance_percent": 8}, "interband_ε2": {"0.5 eV": 19, "0.75 eV": 10, "1 eV": 3.4, "1.25 eV": 2.6, "1.5 eV": 1.3, "2 eV": 0.59, "3 eV": 2.0, "5 eV": 12}, "colour_CIELAB": {"L*": 41, "a*": -1, "b*": -17, "C*": 17}, "sunlight_absorbed_by_an_opaque_piece_percent": 70, "daylight_through_a_10_nm_film_percent": 91, "width_of_hyperbolic_range_eV": 0.02, "absorption_of_a_small_sphere_in_water_um2_per_um3": {"400 to 700 nm": 3.7, "700 to 1350 nm": 21}, "mean_interband_ε2_from_800_to_2500_nm": 6.2}, "structure": {"cell": {"a": 4.776, "c": 15.707}, "sites": [["Ca", "4c", 0, 0.5, 0], ["Ca", "4e", 0, 0, 0.1545], ["N", "2a", 0, 0, 0], ["Te", "4e", 0, 0, 0.3568]], "relaxed_in": "r²SCAN+rVV10", "starting_structure": "a calculated one from the Alexandria database"}, "ground_state": {"method": "r²SCAN+rVV10", "program": "dft", "energy_above_hull_meV_per_atom": 74, "magnetic_order": "none"}, "notes_on_the_results": {"notes": ["The free electrons' plasma energy is 2.64 eV (3.1 across c and 1.4 along c). The plasmon is given for light polarised across c, where the crystal conducts best. With the transitions between bands, the lowest plasmon lies at 1.61 eV, where that polarisation's ε₁ rises through zero and ε₂, with the free electrons' part, is 1.5. By axis, the lowest plasmons are: 1.61 eV across c and none under 8 eV (a zero at 0.72 eV is too damped) along c.", "Up to 8 eV, the mean ε₂ of the transitions between bands has a local peak of 12 at 5.0 eV. For light polarised across c, the ε₂ of the transitions between bands is already over 1 at 0.3 eV, the lowest energy that is looked at, so no onset is given. But it falls under 1 higher up. Counting only energies below 5 eV, it stays there longest from 1.86 eV, and that stretch ends at 2.72 eV. It is over 1 at the plasmon, so no clear window, in which it would stay under 1, opens there.", "At 633 nm, by axis, ε is 1.7 + 0.87i across c and 5.3 + 0.44i along c. Depending on the polarisation, it reflects 4% across c and 16% along c, a contrast of 11 points by the unrounded values.", "Between 0.5 and 5 eV, a small sphere of it in water absorbs with its most prominent peak at 1.34 eV, where its cross-section for each volume is 46 μm² per μm³ and ε is −3.0 + 2.1i for the polarisation that absorbs most. The sphere's plasmon needs ε₁ near −3.5 and a small ε₂.", "From 0.73 eV to 1.61 eV, ε₁ is negative for one polarisation and positive for another, and that is the widest of several such stretches. But to count as hyperbolic it has to be larger in size than ε₂ in both, and no such range is 0.05 eV wide. Within that stretch it comes nearest at 1.44 eV, where ε is −1.8 + 1.7i across c and 2.3 + 2.0i along c."]}, "run_times": {"this_property": ["r²SCAN+rVV10 single point with independent-particle optics (7 atoms, 400 k-points, 200-point k-mesh for the optics, 111 bands, k·p interpolation between the k-points): 47 s on 4 vCPUs (AMD EPYC)."]}}